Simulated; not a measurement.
{"formula": "Mn2CrGeSe6", "space_group": "R3", "property": "electric field gradients and quadrupole couplings", "method": {"name": "r²SCAN", "program": "dft", "known_error": "In our tests on 74 crystals, none a known magnet or with a U, 83 quadrupole couplings lay typically 10% from the measured ones, but small ones can be far off, and in four salts with nearly degenerate d orbitals Fe's Mössbauer splittings were mostly 1.6 to 3 times too large."}, "notes": ["The gradients are for atoms at rest. Vzz is the tensor's principal value of largest size. A coupling is the size of eQVzz/h, for the isotope's tabulated quadrupole moment Q (Stone, IAEA, INDC(NDS)-0833, 2021). A site's number counts its element's sites in the structure's order.", "The gradients are those of the magnetic state, whose order, uneven filling of the orbitals or slight distortion can give a site a gradient or an asymmetry that the structure's symmetry forbids. Where it makes a site's atoms differ, the largest is given. An NQR line leaves out the hyperfine field of that order, which would split it.", "The remaining notes are on the crystal's structure and ground state.", "Without a U, r²SCAN can turn an insulating sulfide or selenide with moments into a metal, as r²SCAN did GaV₄S₈ in our tests, though most such metals had no gap in HSE06 either.", "r²SCAN can give a metal moments that are too large, or that the real one lacks, and can choose the wrong order."], "caution": "Some of these results are doubtful; see the notes after them.", "structure": {"cell": {"a": 6.499, "c": 17.429}, "sites": [["Mn", "3a", 0, 0, 0], ["Mn", "3a", 0, 0, 0.4942], ["Cr", "3a", 0, 0, 0.6869], ["Ge", "3a", 0, 0, 0.1939], ["Se", "9b", -0.0014, 0.6844, 0.0898], ["Se", "9b", 0.0229, 0.3757, 0.2588]], "relaxed_in": "r²SCAN", "starting_structure": "a calculated one from the Alexandria database"}, "values": {"sites": {"Mn1": {"Vzz_1e21_V_per_m2": -0.09, "asymmetry": 0.0, "Vzz_axis": "along c", "isotope": "55Mn", "quadrupole_coupling_size_MHz": 0.736, "highest_NQR_line_MHz": 0.221}, "Mn2": {"Vzz_1e21_V_per_m2": 0.44, "asymmetry": 0.0, "Vzz_axis": "along c", "isotope": "55Mn", "quadrupole_coupling_size_MHz": 3.49, "highest_NQR_line_MHz": 1.05}, "Cr": {"Vzz_1e21_V_per_m2": -0.01}, "Ge": {"Vzz_1e21_V_per_m2": 1.24, "asymmetry": 0.0, "isotope": "73Ge", "quadrupole_coupling_size_MHz": 5.9, "highest_NQR_line_MHz": 0.983}, "Se1": {"Vzz_1e21_V_per_m2": -11.3, "asymmetry": 0.18}, "Se2": {"Vzz_1e21_V_per_m2": -13.1, "asymmetry": 0.39}}}, "ground_state": {"method": "r²SCAN", "program": "dft", "energy_above_hull_meV_per_atom": 108, "magnetic_order": "ferromagnetic"}, "notes_on_the_results": {"notes": ["By Löwdin's projections, Mn1's d orbitals hold 5.38 electrons, and dxy + dx²−y² − (dxz + dyz)/2 − dz² is −0.01, with z along the axis of Vzz; Mn2's d orbitals hold 5.38 electrons, and dxy + dx²−y² − (dxz + dyz)/2 − dz² is 0.00, with z along the axis of Vzz. These counts move charge from anions to cations, so they compare only between sites with like neighbours, and to about 0.03 electron. A positive imbalance makes Vzz more positive, but uneven p orbitals, which aren't counted, often outweigh it.", "At Cr, Ge, Se1 and Se2, a coarser mesh of k-points may change the gradient by up to a quarter, or by 0.04 × 10²¹ V/m² where it is small.", "At Cr the asymmetry comes out as 0.00, and 53Cr's coupling and highest NQR line as 0.032 and 0.016 MHz. Only Vzz is given as a value, and it shows only that the gradient is near zero, since in a metal so small a one may be mostly the k-mesh's noise."]}, "run_times": {"this_property": ["r²SCAN single point with electric field gradients, 2 runs (10 atoms, spin-polarised): 2.1 min (10×10×10 k-mesh) and 4.1 min (2,000 k-points) on 16 vCPUs (AMD EPYC).", "r²SCAN single point (10 atoms, 432 k-points, spin-polarised): 71 s on 16 vCPUs (AMD EPYC).", "Together these used 2.0 vCPU-hours."]}}